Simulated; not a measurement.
{"formula": "AlO(OH)", "space_group": "Cmc2_1", "property": "Bader charges", "method": {"name": "r²SCAN+rVV10, with Bader's analysis of the density", "program": "our DFT code", "known_error": "In our tests on over 100 crystals, our DFT code's and VASP's mean charges of an element differed by 0.01 e in the median, and by about 0.3 e at most, in perchlorates, where our DFT code's match a calculation with all the electrons."}, "notes": ["Sites are numbered by element in the order of the structure's list, and are given only where an element's atoms differ by 0.05 e or more.", "A Bader charge is not an oxidation state: in a salt it's usually smaller, and in an alloy it also counts how the atoms share the space.", "Our own script averages the atoms' charges, and gives any maximum of the density on a bond between two like atoms of a non-metal or metalloid to those atoms.", "The remaining notes are on the crystal's structure and ground state.", "A real form can lie above another if it is made at high pressure or temperature. DFT can also misrank two forms, as r²SCAN puts rutile above anatase, and hcp Co above bcc.", "The gap in r²SCAN+rVV10 is typically 20 to 30% too narrow, by our tests."], "structure": {"cell": {"a": 2.86, "b": 11.986, "c": 3.696}, "sites": [["Al", "4a", 0, 0.1811, 0], ["O", "4a", 0, 0.2089, 0.5005], ["O", "4a", 0, 0.4214, 0.496], ["H", "4a", 0, 0.479, 0.6886]], "relaxed_in": "r²SCAN+rVV10", "starting_structure": "a measured one from the Crystallography Open Database"}, "values": {"mean_charges_e": {"Al": 2.59, "O": -1.62, "H": 0.64}, "charges_of_unlike_sites_e": {"O1": -1.72, "O2": -1.51}, "mean_basin_volumes_Å3": {"Al": 3.1, "O": 13.5, "H": 1.4}}, "ground_state": {"method": "r²SCAN+rVV10", "program": "our DFT code", "energy_above_hull_meV_per_atom": 14, "magnetic_order": "none"}, "notes_on_the_results": {"notes": ["The remaining notes are on the crystal's structure and ground state.", "The crystal lies 14 meV per atom above another structure of this formula, a measured one (COD 9005758) in space group Pnma."]}, "run_times": {"this_property": ["Our DFT code, r²SCAN+rVV10 single point with Bader charges (8 atoms, 640 k-points): 12 s on 4 vCPUs (AMD EPYC)."]}}